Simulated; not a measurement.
{"formula": "K2SrSnTe4", "space_group": "I-42m", "property": "relaxed structure and formation energy", "method": {"name": "r²SCAN+rVV10", "program": "dft", "known_error": "On compounds with a large volume per atom in our tests, it missed measured formation enthalpies by 0.06 eV per atom and volumes by 1.7% on average. Its competing phases and elements may have used any of our builds. Put on one zero, their energies agreed within 0.13 meV per atom in nine of ten, but about one magnetic run in fifty ended in another state."}, "notes": ["A learned potential took the relaxation's first steps, and DFT finished it. No distortion of lower symmetry was looked for, except any that an order of spins or orbitals brings, so the crystal may be unstable against one.", "The values with spin–orbit coupling rest on a further run, with no atom moved. All the others leave it out.", "The hull is built from a list of measured and predicted phases of these elements, in the same method. Most of those were relaxed by a learned potential and then loosely by DFT, which in a few left the potential's cell as it was.", "Our list of phases has no other structure of this formula, so none was compared.", "Without spin–orbit coupling, a narrow gap in r²SCAN+rVV10 of a compound of Sb, Te, Hg or Tl can be too wide as well as too narrow."], "values": {"formation_energy_eV_per_atom": -1.114, "energy_above_hull_meV_per_atom": 25, "cohesive_energy_eV_per_atom": 3.27, "band_gap_eV": 1.2, "gap_is_direct": true, "least_direct_gap_eV": 1.2, "density_g_per_cm3": 4.61, "volume_Å3_per_atom": 35.78, "magnetic_order": "none", "formation_energy_with_spin_orbit_eV_per_atom": -1.11, "band_gap_with_spin_orbit_eV": 1.15, "least_direct_gap_with_spin_orbit_eV": 1.15, "dimensions_of_bonding": 3, "is_polar": false, "nearest_neighbours_Å": {"Sn–Te": 2.78, "Sr–Te": 3.27, "K–Te": 3.48}, "neighbours": {"K": "8 Te (4 at 3.48 and 4 at 3.89 Å) [KTe₈ triangular dodecahedron]", "Sr": "8 Te (4 at 3.27 and 4 at 4.06 Å) and 2 Sn at 4.01 Å [distorted SrTe₈ triangular dodecahedron]", "Sn": "4 Te at 2.78 Å [SnTe₄ tetrahedron]", "Te": "1 Sn at 2.78 Å, 2 Sr at 3.27 and 4.06 Å and 4 K (2 at 3.48 and 2 at 3.89 Å)"}, "lowest_mixture_of_other_formulas": [{"formula": "K2SnTe3", "space_group": "Cmce", "share_of_atoms": 0.75, "formation_energy_eV_per_atom": -0.839, "structure_is_from": "the Materials Project"}, {"formula": "SrTe", "space_group": "Fm-3m", "share_of_atoms": 0.25, "formation_energy_eV_per_atom": -2.04, "structure_is_from": "the Materials Project"}], "energy_above_that_mixture_meV_per_atom": 25}, "structure": {"cell": {"a": 8.447, "c": 8.022}, "sites": [["K", "4c", 0, 0.5, 0], ["Sr", "2a", 0, 0, 0], ["Sn", "2b", 0, 0, 0.5], ["Te", "8i", 0.1886, 0.1886, 0.2961]], "relaxed_in": "r²SCAN+rVV10", "before_relaxation": {"source": "a calculated one, made by putting other elements into a structure from the Materials Project or the Crystallography Open Database and relaxing it with the learned potential PET-OMat", "space_group": "I-42m", "cell": {"a": 8.668, "c": 8.115}, "sites": [["K", "4c", 0, 0.5, 0], ["Sr", "2a", 0, 0, 0], ["Sn", "2b", 0, 0, 0.5], ["Te", "8i", 0.1849, 0.1849, 0.2945]]}}, "notes_on_the_results": {"notes": ["Through its 8 Te, Sr shares edges with 2 Sn, and corners with 8 Sr and 4 Sn. Through its 4 Te, Sn shares edges with 2 Sr, and corners with 4 Sr. That count leaves out K.", "The formation energy is relative to bcc K, fcc Sr (ferromagnetic in r²SCAN+rVV10, unlike the real metal; the moments lower that metal by about 8 meV per Sr atom), grey Sn and trigonal Te.", "No moments survive from a start with parallel spins.", "The band gap is direct, at the zone-boundary point k = (1, 0, 0). Here k is in the reciprocal axes of the conventional cell."]}, "run_times": {"relaxation_and_ground_state": ["The learned potential PET-MAD, first guess at the structure, which DFT may not use (8 atoms): 13 s on 4 vCPUs (AMD EPYC).", "r²SCAN+rVV10 single point, 2 runs (8 atoms): 8 s (3×3×3 k-mesh) and 17 s (32 k-points, spin-polarised) on 4 vCPUs (Intel Xeon 6975P-C).", "r²SCAN+rVV10 relaxation (8 atoms, 32 k-points, 7 steps): 15 s on 4 vCPUs (Intel Xeon 6975P-C).", "r²SCAN+rVV10 relaxation (8 atoms, 192 k-points, 4 steps): 14 s on 16 vCPUs (AMD EPYC).", "r²SCAN+rVV10 single point with band energies, 2 runs (8 atoms, 32 k-points): 9 s (bands at 3 k-points) and 21 s (bands at 37 k-points) on 4 vCPUs.", "r²SCAN+rVV10+SOC single point with band energies (8 atoms, 3×3×3 k-mesh, bands at 9 k-points): 17 s on 4 vCPUs (Intel Xeon 6975P-C).", "Together these used 10 vCPU-minutes."]}}